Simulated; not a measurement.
{"formula": "LaPtIn3", "space_group": "I4mm", "property": "Bader charges", "method": {"name": "r²SCAN, with Bader's analysis of the density", "program": "our DFT code", "known_error": "In our tests on over 100 crystals, our DFT code's and VASP's mean charges of an element differed by 0.01 e in the median, and by about 0.3 e at most, in perchlorates, where our DFT code's match a calculation with all the electrons."}, "notes": ["Sites are numbered by element in the order of the structure's list, and are given only where an element's atoms differ by 0.05 e or more.", "A Bader charge is not an oxidation state: in a salt it's usually smaller, and in an alloy it also counts how the atoms share the space.", "Our own script averages the atoms' charges, and gives any maximum of the density on a bond between two like atoms of a non-metal or metalloid to those atoms.", "Electrons between the atoms, as in an electride, count as an atom's unless the density has a maximum there.", "The values leave out spin–orbit coupling."], "structure": {"cell": {"a": 4.547, "c": 12.023}, "sites": [["La", "2a", 0, 0, 0], ["Pt", "2a", 0, 0, 0.3895], ["In", "2a", 0, 0, 0.606], ["In", "4b", 0, 0.5, 0.2656]], "relaxed_in": "r²SCAN", "starting_structure": "a calculated one from the Open Quantum Materials Database"}, "values": {"mean_charges_e": {"La": 1.59, "Pt": -1.5, "In": -0.03}, "charges_of_unlike_sites_e": {"In1": -0.36, "In2": 0.14}, "mean_basin_volumes_Å3": {"La": 24.7, "Pt": 27.7, "In": 24.0}}, "ground_state": {"method": "r²SCAN", "program": "our DFT code", "energy_above_hull_meV_per_atom": 34, "magnetic_order": "none"}, "notes_on_the_results": {"notes": ["The remaining notes are on the crystal's structure and ground state.", "Another structure of this formula, one built by analogy with a form of SmPtIn₃, in space group Pm-3n, lies 24 meV per atom below the crystal."]}, "run_times": {"this_property": ["Our DFT code, r²SCAN single point with Bader charges (5 atoms, 800 k-points): 35 s on 4 vCPUs (Intel Xeon)."]}}